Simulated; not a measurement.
{"formula": "K2AgMnCl5", "space_group": "Cmc2_1", "property": "Bader charges", "method": {"name": "r²SCAN+U+rVV10 (U = 1.7 eV on Mn), with Bader's analysis of the density", "program": "our DFT code", "known_error": "In our tests on over 100 crystals, our DFT code's and VASP's mean charges of an element differed by 0.01 e in the median, and by about 0.3 e at most, in perchlorates, where our DFT code's match a calculation with all the electrons."}, "notes": ["Sites are numbered by element in the order of the structure's list, and are given only where an element's atoms differ by 0.05 e or more.", "A Bader charge is not an oxidation state: in a salt it's usually smaller, and in an alloy it also counts how the atoms share the space.", "Our own script averages the atoms' charges, and gives any maximum of the density on a bond between two like atoms of a non-metal or metalloid to those atoms.", "The remaining notes are on the crystal's structure and ground state.", "In our tests on five chlorides and bromides, the gap in r²SCAN with a U was up to 1.5 eV too narrow.", "r²SCAN+U+rVV10 can choose the wrong magnetic order, or give one to a crystal that really has none."], "caution": "The crystal's structure or ground state is in some doubt; see the notes after the results.", "structure": {"cell": {"a": 4.188, "b": 18.137, "c": 11.844}, "sites": [["K", "4a", 0, 0.1267, 0], ["K", "4a", 0, 0.1092, 0.3721], ["Ag", "4a", 0, 0.2275, 0.6718], ["Mn", "4a", 0, 0.4112, 0.2127], ["Cl", "4a", 0, 0.0372, 0.6396], ["Cl", "4a", 0, 0.3177, 0.0436], ["Cl", "4a", 0, 0.2968, 0.3287], ["Cl", "4a", 0, 0.3657, 0.6846], ["Cl", "4a", 0, 0.4807, 0.3887]], "relaxed_in": "r²SCAN+U+rVV10 (U = 1.7 eV on Mn)", "starting_structure": "a calculated one from the Alexandria database"}, "values": {"mean_charges_e": {"K": 0.86, "Ag": 0.56, "Mn": 1.42, "Cl": -0.74}, "charges_of_unlike_sites_e": {"Cl1": -0.75, "Cl2": -0.71, "Cl3": -0.72, "Cl4": -0.74, "Cl5": -0.78}, "mean_basin_volumes_Å3": {"K": 20.1, "Ag": 20.8, "Mn": 12.4, "Cl": 30.3}}, "ground_state": {"method": "r²SCAN+U+rVV10", "program": "our DFT code", "energy_above_hull_meV_per_atom": 32, "magnetic_order": "antiferromagnetic"}, "notes_on_the_results": {"notes": ["The remaining notes are on the crystal's structure and ground state.", "The crystal's relaxation moved far from the starting structure."]}, "run_times": {"this_property": ["Our DFT code, r²SCAN+U+rVV10 single point with Bader charges (36 atoms, 40 k-points, spin-polarised): 1.7 min on 16 vCPUs (Intel Xeon)."]}}